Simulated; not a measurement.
{"formula": "SrO2", "space_group": "C2/c", "property": "large polarons", "method": {"name": "r²SCAN, by Fröhlich's model and Feynman's solution of it, from the band masses, the Born charges and the vibrations at Γ", "program": "dft", "known_error": "In our tests on six simple semiconductors and halides, the electrons' coupling lay within 20% of the value that follows from measurements in five (listed by Devreese, arXiv:cond-mat/0004497) and was half of it in CuCl (whose measured phonon we took from memory), and holes, edges of d or f bands and compounds of Pb, Bi or Po weren't tested."}, "notes": ["Masses are in electron masses, at the polar phonons' energy from each band edge, and α is the Fröhlich coupling. The model leaves out short-range forces, which can trap a carrier whatever its α.", "Here k is in the reciprocal vectors of the cell that is given.", "The remaining notes are on the crystal's structure and ground state.", "The gap in r²SCAN is typically 20 to 30% too narrow, by our tests."], "caution": "Some of these results are doubtful; see the notes after them.", "values": {"electron_frohlich_coupling": 4.06, "electron_polaron_binding_meV": 201, "electron_polaron_mass_m_e": null, "hole_frohlich_coupling": 6.73, "hole_polaron_binding_meV": null, "hole_polaron_mass_m_e": null, "mean_longitudinal_polar_phonon_meV": 46}, "structure": {"cell": {"a": 7.45, "b": 3.738, "c": 7.242, "beta": 119.56}, "sites": [["Sr", "4e", 0, 0.1773, 0.25], ["O", "8f", 0.171, 0.3242, 0.0245]], "relaxed_in": "r²SCAN", "starting_structure": "a calculated one from the Open Quantum Materials Database"}, "ground_state": {"method": "r²SCAN", "program": "dft", "energy_above_hull_meV_per_atom": 0, "magnetic_order": "none"}, "notes_on_the_results": {"notes": ["ε∞ is 3.11 and ε₀ is 9.16, and 1/ε∞ − 1/ε₀, as a mean over directions, is 0.212. The longitudinal polar modes that screen most lie at about 48 meV.", "Electrons, at the zone-boundary point k = (1, 0, 0): the conductivity mass is 0.89, and α uses ⟨√m⟩² = 1.2. Summed over the polar modes, α is 4.06, and with a mean phonon of 47 meV the length √(ħ/2mω) is 8.2 Å. The polaron is bound by 201 meV, and its mass is 4.7. With the band's anisotropy, the coupling is taken to add to the polaron's mass as α = 5.56 would in a round band. By direction and band, the masses run from about 0.37 to 3.9 or more, so one mass stands for them only roughly. The polaron's mass counts as no value, since at so strong a coupling it rises steeply with any error in α, and the carrier may trap itself. Another valley at the zone-boundary point k = (0.5, 0.5, −0.5), 0.13 eV further from the gap, is left out.", "Holes, at a point near k = (0.47, 0.36, −0.62): the conductivity mass is 2.7, and α uses ⟨√m⟩² = 3.3. Summed over the polar modes, α is 6.73, and with a mean phonon of 46 meV the length √(ħ/2mω) is 5.0 Å. The polaron is bound by 358 meV, and its mass is 120. With the band's anisotropy, the coupling is taken to add to the polaron's mass as α = 8.52 would in a round band. By direction and band, the masses run from about 1.2 to 9.6 or more, so one mass stands for them only roughly. The polaron's binding and mass count as no value, since so strongly coupled a carrier may well trap itself and hop, which a large polaron's model doesn't describe."]}, "run_times": {"this_property": ["r²SCAN DFPT Γ-point phonons, permittivity and Born charges with their ground state (6 atoms, 108 k-points, further k-points of its own for the field's response): 12 s on 16 vCPUs (AMD EPYC).", "r²SCAN single point with band energies, 8 runs (6 atoms, 108 k-points): from 5 s (bands at 7 k-points) to 18 s (bands at 393 k-points) on 4 vCPUs (AMD EPYC), summing to 60 s.", "Together these used 7.2 vCPU-minutes."]}}